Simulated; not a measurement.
{"formula": "Hg3NpSe2Cl6", "space_group": "C2/m", "property": "orbital make-up of the electronic states", "method": {"name": "r²SCAN+U (U = 1 eV on Np), with Löwdin's projections of the states", "program": "dft", "known_error": "We haven't tested it with a U on an f shell, and without a U another choice of orbitals often changes a share by 10 to 60% of itself, and typically moves a centre by 0.1 eV, or by 0.3 for an early metal's d and 0.7 for a metal's p."}, "notes": ["The DFT code projects the states on free atoms' orbitals, made orthogonal by Löwdin's method, and our own script averages over energy, so counts and shares are approximate.", "A shell's centre is the mean energy of the middle 80% of its filled states, over all its element's atoms, and its marks are the means around their 10% and 90% points. Its count includes its share of the bonds, so a formally empty shell has one too.", "Energies are from the valence-band top, and states are counted down to −12 eV, or −17 for Hg 5d, Np 6d, Se 4p and Cl 3p. A shell may have gaps between its marks, so its centre is a mean and needn't be a level. Weight in a distant band can pull a mark far out, and the centre too.", "The U lowers the filled states of the shell that it acts on and raises the empty ones, so these figures depend on its size.", "In reality the 5f states of Np are much changed by spin–orbit coupling and by correlation, which are left out, so their figures are only a rough guide.", "The shares of the highest filled and the lowest empty state are means over any states that are degenerate with them. Those within 0.3 eV can differ, since a flatter band nearby can outweigh that state.", "The rest of the states lies in shells that aren't named, such as most elements' outer s, or in no orbital, as between the atoms. At the lowest empty state it is so large that the named shells are a poor description. Most metals' empty p shells aren't projected on, so their neighbours' counts and shares take in part of that weight.", "The d shell of Np is wide enough to take in part of the neighbours' states, so its weight in the filled states can be too high.", "These states are calculated without spin–orbit coupling, which would split Hg 5d and Se 4p.", "The remaining notes are on the crystal's structure and ground state.", "The ground state's moments on neptunium are the spins alone, without the orbital moments that spin–orbit coupling brings. The real moments on neptunium, and their order, may be quite different, or they may vanish.", "r²SCAN+U can choose the wrong magnetic order, or give one to a crystal that really has none."], "caution": "The crystal's structure or ground state is in some doubt; see the notes after the results.", "values": {"filled_shells": {"Hg 5d": {"electrons_per_atom": 9.9, "centre_eV": -5.81, "lower_mark_eV": -6.5, "upper_mark_eV": -5.1}, "Np 6d": {"electrons_per_atom": 2.2, "centre_eV": null, "lower_mark_eV": null, "upper_mark_eV": -1.6}, "Np 5f": {"electrons_per_atom": 3.8, "centre_eV": -1.02, "lower_mark_eV": -2.1, "upper_mark_eV": -0.3}, "Se 4p": {"electrons_per_atom": 4.6, "centre_eV": -2.03, "lower_mark_eV": null, "upper_mark_eV": -0.5}, "Cl 3p": {"electrons_per_atom": 5.4, "centre_eV": -1.91, "lower_mark_eV": -3.2, "upper_mark_eV": -0.8}}, "shares_within_0.3_eV_of_the_valence_band_top_percent": {"Cl 3p": 43, "Np 5f": 36, "Se 4p": 14, "Hg 5d": 2, "the rest": 4}, "shares_within_0.3_eV_of_the_conduction_band_bottom_percent": {"Np 5f": 77, "Cl 3p": 12, "Se 4p": 4, "the rest": 7}, "shares_of_the_highest_filled_state_percent": {"Cl 3p": 48, "Np 5f": 25, "Se 4p": 20, "Hg 5d": 3, "the rest": 4}, "shares_of_the_lowest_empty_state_percent": {"Se 4p": 43, "Hg 5d": 5, "Cl 3p": 2, "the rest": 50}, "other_spins_edge_below_the_valence_band_top_eV": 0.31, "other_spins_edge_above_the_conduction_band_bottom_eV": 0.0, "top_and_bottom_have_opposite_spins": false}, "structure": {"cell": {"a": 15.391, "b": 7.616, "c": 6.664, "beta": 114.43}, "sites": [["Hg", "2a", 0, 0, 0], ["Hg", "4e", 0.25, 0.25, 0], ["Np", "2d", 0, 0.5, 0.5], ["Se", "4i", 0.1806, 0, 0.1414], ["Cl", "4i", 0.408, 0, 0.0651], ["Cl", "8j", 0.1125, 0.2524, 0.4801]], "relaxed_in": "r²SCAN+U (U = 1 eV on Np)", "starting_structure": "a calculated one from the Alexandria database"}, "ground_state": {"method": "r²SCAN+U", "program": "dft", "energy_above_hull_meV_per_atom": 45, "magnetic_order": "ferromagnetic", "kind_of_order_is_decided_in_this_method": false}, "notes_on_the_results": {"notes": ["Part of Np 6d lies far down, among the s bands, which pull its lower mark down to −14.2 eV, and can pull its centre too, which comes out at −4.92 eV, so neither is given as a value.", "Part of Se 4p lies far down, among the s bands, which pull its lower mark down to −5.8 eV, so that isn't given as a value.", "The remaining notes are on the crystal's structure and ground state.", "The magnetic order is undecided, since the lowest states are too close to rank with confidence.", "The gap depends on the order: in r²SCAN+U and on the same k-points, another state, with opposed spins and no net moment, has a gap that is 0.05 eV wider.", "The electrons with a U may settle in several states, and this is the lowest that a search found in this cell."]}, "run_times": {"this_property": ["r²SCAN+U single point with density of states (12 atoms, 4×4×4 k-mesh, 9×9×9 k-mesh for the density of states, spin-polarised): 2.8 min on 16 vCPUs (Intel Xeon)."]}}